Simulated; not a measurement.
{"formula": "La3CuAl3", "space_group": "C2/m", "property": "plasma frequency and Fermi velocity", "method": {"name": "r²SCAN", "program": "The DFT code and BoltzTraP2 26.3.1", "known_error": "In our tests on 28 metals, its plasma frequencies missed the measured ones by 13% in the median and were mostly too high, most of all in the magnets Fe and FeSn, at 1.7 and 2.6 times the measured."}, "notes": ["BoltzTraP2 interpolated the bands from 1256 irreducible k-points. The sums over the Fermi surface are at 300 K, without spin–orbit coupling. The plasma frequency is Drude's, unscreened. All electrons are taken to have one mean free path λ, which isn't calculated. Correlations that make electrons heavier are left out."], "structure": {"cell": {"a": 10.819, "b": 4.751, "c": 13.74, "beta": 101}, "sites": [["La", "4i", 0.0112, 0, 0.2542], ["La", "4i", 0.1777, 0, 0.5551], ["La", "4i", 0.3612, 0, 0.8682], ["Cu", "4i", 0.3326, 0, 0.0947], ["Al", "4i", 0.1146, 0, 0.9726], ["Al", "4i", 0.3111, 0, 0.2742], ["Al", "4i", 0.4832, 0, 0.5921]], "relaxed_in": "r²SCAN", "starting_structure": "a calculated one from the Alexandria database"}, "values": {"plasma_frequency_eV": 2.44, "rms_fermi_velocity_1e5_m_per_s": 2.91, "resistivity_times_mean_free_path_1e-16_ohm_m2": 26.3, "lowest_plasma_frequency_eV": 2.1, "highest_plasma_frequency_eV": 2.76, "resistivity_times_mean_free_path_along_best_axis_1e-16_ohm_m2": 22.9, "resistivity_times_mean_free_path_along_worst_axis_1e-16_ohm_m2": 30.9}, "ground_state": {"method": "r²SCAN", "program": "dft", "energy_above_hull_meV_per_atom": 57, "magnetic_order": "none"}, "notes_on_the_results": {"notes": ["The plasma frequency is 2.76 eV at 17° from a, 2.40 at 17° from the normal to the ab plane and 2.10 along b, with a root mean square of 2.44. On their own k-mesh, these sums have 0.67 states per eV and atom at the Fermi level.", "The resistivity times λ is 22.9 × 10⁻¹⁶ Ω m² at 7° from a, 26.4 at 7° from the normal to the ab plane and 30.9 along b, with a harmonic mean of 26.3."]}, "run_times": {"this_property": ["r²SCAN single point with band energies, 7 runs (14 atoms, 144 k-points): from 18 s (bands at 69 k-points) to 83 s (bands at 1,256 k-points) on 16 vCPUs (AMD EPYC), summing to 5.3 min.", "BoltzTraP2, band interpolation and Boltzmann transport, 4 runs (14 atoms): from 2 s (7 bands, 69 irreducible k-points) to 7 s (8 bands, 1,256 irreducible k-points) on 4 vCPUs (Intel Xeon), summing to 13 s.", "Together these used 85 vCPU-minutes."]}}